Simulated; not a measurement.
{"formula": "Mg3NiIn", "space_group": "Pmma", "property": "Bader charges", "method": {"name": "r²SCAN, with Bader's analysis of the density", "program": "our DFT code", "known_error": "In our tests on over 100 crystals, our DFT code's and VASP's mean charges of an element differed by 0.01 e in the median, and by about 0.3 e at most, in perchlorates, where our DFT code's match a calculation with all the electrons."}, "notes": ["Sites are numbered by element in the order of the structure's list, and are given only where an element's atoms differ by 0.05 e or more.", "A Bader charge is not an oxidation state: in a salt it's usually smaller, and in an alloy it also counts how the atoms share the space.", "Our own script averages the atoms' charges, and gives any maximum of the density on a bond between two like atoms of a non-metal or metalloid to those atoms.", "Electrons between the atoms, as in an electride, count as an atom's unless the density has a maximum there."], "values": {"mean_charges_e": {"Mg": 1.44, "Ni": -2.72, "In": -1.6}, "charges_of_unlike_sites_e": {"Mg1": 1.47, "Mg2": 1.42}, "mean_basin_volumes_Å3": {"Mg": 7.6, "Ni": 34.7, "In": 38.5}}, "structure": {"cell": {"a": 8.682, "b": 2.988, "c": 7.404}, "sites": [["Mg", "2e", 0.25, 0, 0.0498], ["Mg", "4i", 0.0488, 0, 0.7147], ["Ni", "2b", 0, 0.5, 0], ["In", "2f", 0.25, 0.5, 0.4234]], "relaxed_in": "r²SCAN", "starting_structure": "a calculated one from the Alexandria database"}, "ground_state": {"method": "r²SCAN", "program": "our DFT code", "energy_above_hull_meV_per_atom": 70, "magnetic_order": "none"}, "run_times": {"this_property": ["Our DFT code, r²SCAN single point with Bader charges (10 atoms, 480 k-points): 32 s on 4 vCPUs (AMD EPYC)."]}}